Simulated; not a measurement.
{"formula": "Cr3MnNi12", "space_group": "P4/mmm", "property": "plasma frequency and Fermi velocity", "method": {"name": "r²SCAN", "program": "The DFT code and BoltzTraP2 26.3.1", "known_error": "In our tests on 28 metals, its plasma frequencies missed the measured ones by 13% in the median and were mostly too high, most of all in the magnets Fe and FeSn, at 1.7 and 2.6 times the measured."}, "notes": ["BoltzTraP2 interpolated the bands from 1890 irreducible k-points. The sums over the Fermi surface are at 300 K, without spin–orbit coupling. The plasma frequency is Drude's, unscreened. All electrons are taken to have one mean free path λ, which isn't calculated. Correlations that make electrons heavier are left out.", "These are the figures of the magnetic order that is given, and can change much with that order.", "The remaining notes are on the crystal's structure and ground state.", "r²SCAN puts the magnetic metals Cr, Fe and Co too low in energy beside many of their compounds, so one that has been made can seem unstable, most of all where that element is among its competing phases.", "r²SCAN can give a metal moments that are too large, or that the real one lacks, and can choose the wrong order."], "values": {"plasma_frequency_eV": 3.44, "rms_fermi_velocity_1e5_m_per_s": 2.19, "resistivity_times_mean_free_path_1e-16_ohm_m2": 10.9, "lowest_plasma_frequency_eV": 2.87, "highest_plasma_frequency_eV": 3.69, "resistivity_times_mean_free_path_along_best_axis_1e-16_ohm_m2": 9.48, "resistivity_times_mean_free_path_along_worst_axis_1e-16_ohm_m2": 15.4, "spin_polarisation_of_current_percent": 19}, "structure": {"cell": {"a": 3.531, "c": 14.139}, "sites": [["Cr", "1a", 0, 0, 0], ["Cr", "2g", 0, 0, 0.2491], ["Mn", "1b", 0, 0, 0.5], ["Ni", "1c", 0.5, 0.5, 0], ["Ni", "1d", 0.5, 0.5, 0.5], ["Ni", "2h", 0.5, 0.5, 0.2488], ["Ni", "4i", 0, 0.5, 0.1251], ["Ni", "4i", 0, 0.5, 0.3737]], "relaxed_in": "r²SCAN", "starting_structure": "a calculated one from the Alexandria database"}, "ground_state": {"method": "r²SCAN", "program": "dft", "energy_above_hull_meV_per_atom": 23, "magnetic_order": "ferromagnetic"}, "notes_on_the_results": {"notes": ["The plasma frequency is 3.69 eV in the ab plane and 2.87 along c, with a root mean square of 3.44.", "The resistivity times λ is 9.48 × 10⁻¹⁶ Ω m² in the ab plane and 15.4 along c, with a harmonic mean of 10.9.", "The mean plasma frequency is 2.65 eV for the majority spin and 2.19 eV for the minority spin, which add in squares. In these sums the two spins have 0.62 and 0.42 states per eV and atom, with root-mean-square velocities of 2.19 and 2.19 × 10⁵ m/s. With one relaxation time, the current's spin polarisation is 19%, in favour of the majority spin."]}, "run_times": {"this_property": ["r²SCAN single point with band energies, 24 runs (16 atoms, 1,176 k-points, spin-polarised): from 75 s to 3.1 min (both of those: bands at 236 k-points) on 16 vCPUs (Intel Xeon), summing to 46 min.", "BoltzTraP2, band interpolation and Boltzmann transport, 5 runs (16 atoms, 35 bands): from 6 s (57 irreducible k-points) to 39 s (1,890 irreducible k-points) on 4 vCPUs (Intel Xeon), summing to 78 s.", "Together these used 12 vCPU-hours."]}}